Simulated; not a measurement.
{"formula": "KNiInCl6", "space_group": "P312", "property": "effective masses", "method": {"name": "r²SCAN+U+rVV10 without spin–orbit coupling or phonons, as the bare bands' conductivity masses, averaged over each edge's carriers at 300 K", "program": "The DFT code and BoltzTraP2 26.3.1"}, "notes": ["A carrier's mass is the harmonic mean over directions.", "The distance to the next band is the least at one k-point, among the states within 0.1 eV of the edge.", "A density-of-states mass is that of one band with both spins which would hold as many carriers.", "Spin–orbit coupling on its heavy atoms can change the masses markedly.", "The moments are held in their order, which a real crystal may have lost at 300 K. Another order, even of nearly the same energy, can halve or double a heavy mass.", "Values are capped at 50 mₑ. A heavier mass is only rough, and the interpolation's noise can make it far too light.", "These masses can depend strongly on the U, and with the same U two codes differed by a quarter in one of our tests. Real carriers in such a crystal may hop as small polarons, which are left out.", "Coordinates of k are in the reciprocal axes of the conventional cell.", "The remaining notes are on the crystal's structure and ground state.", "In our tests on five chlorides and bromides, the gap in r²SCAN with a U was up to 1.5 eV too narrow.", "r²SCAN+U+rVV10 can choose the wrong magnetic order, or give one to a crystal that really has none."], "caution": "Some of these results are doubtful; see the notes after them.", "structure": {"cell": {"a": 6.38, "c": 6.803}, "sites": [["K", "1a", 0, 0, 0], ["Ni", "1d", "1/3", "2/3", 0.5], ["In", "1f", "2/3", "1/3", 0.5], ["Cl", "6l", 0.0128, 0.3729, 0.7069]], "relaxed_in": "r²SCAN+U+rVV10 (U = 2.4 eV on Ni)", "starting_structure": "a calculated one from the Alexandria database"}, "values": {"electron_mass_mₑ": 19, "electron_masses_by_direction_mₑ": {"in the ab plane": 23, "along c": 14}, "electron_density_of_states_mass_mₑ": 11, "effective_density_of_conduction_states_at_300_K_per_cm3": 8.7e+20, "conduction_bottom_at": "near k = (0.65, −0.32, 0.35)", "distance_to_the_next_conduction_band_of_its_spin_eV": 0.0, "distance_to_the_conduction_bottom_of_the_other_spin_eV": 0.59, "hole_mass_mₑ": 7.5, "hole_masses_by_direction_mₑ": {"in the ab plane": 5.2, "along c": "over 50"}, "hole_density_of_states_mass_mₑ": 8.0, "effective_density_of_valence_states_at_300_K_per_cm3": 5.7e+20, "valence_top_at": "near k = (0, 0, 0.28)", "distance_to_the_next_valence_band_of_its_spin_eV": 0.0, "distance_to_the_valence_top_of_the_other_spin_eV": 0.27}, "ground_state": {"method": "r²SCAN+U+rVV10", "program": "dft", "energy_above_hull_meV_per_atom": 12, "magnetic_order": "ferromagnetic", "kind_of_order_is_decided_in_this_method": false}, "notes_on_the_results": {"notes": ["Holes, whose edge lies at a point near k = (0, 0, 0.28): 5.22 mₑ in the ab plane and 52 along c, with a harmonic mean of 7.46. Their density-of-states mass, that of one band with both spins which would hold as many carriers as all their valleys do, is 8.01 mₑ. At the edge's own wavevector, the next band of its spin lies 0.04 eV lower. Among the states within 0.1 eV of the edge, that vertical distance falls to zero. The other spin's edge lies about 0.27 eV lower.", "The remaining notes are on the crystal's structure and ground state.", "The magnetic order is undecided, since the lowest states are too close to rank with confidence."], "on_the_method": {"known_error": "We have no test on magnets or on bands as narrow as its electrons' and holes', whose masses depend strongly on the functional and the U, and whose real carriers often hop as small polarons."}}, "run_times": {"this_property": ["r²SCAN+U+rVV10 single point with band energies, 6 runs (9 atoms, 192 k-points, spin-polarised): from 13 s (bands at 2 k-points) to 42 s (bands at 320 k-points) on 16 vCPUs (Intel Xeon), summing to 2.8 min.", "BoltzTraP2, band interpolation and Boltzmann transport (9 atoms, 10 bands, 260 irreducible k-points): 5 s on 4 vCPUs (AMD EPYC).", "Together these used 45 vCPU-minutes."]}}